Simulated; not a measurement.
{"material": "amorphous Sn₇₅Zr₁₁In₉Zn₅ oxide", "nominal_atomic_percent": {"In": 3.1, "O": 65.58, "Sn": 25.82, "Zn": 1.72, "Zr": 3.79}, "how_its_cells_were_made": "The learned potential PET-MAD-S 1.6 cooled 6 melts of about 100 atoms (starting temperature 3300 to 4000 K) at 72 to 260 K/ps, with its pressure corrected to DFT's, to 45% of their starting temperature, and then to 300 K in a few ps. VASP, in r²SCAN+rVV10 without spin, then relaxed each glass's atoms and volume at 0 K. Springs kept the hot anions from pairing. So fast a quench leaves more disorder than a real glass has, and the composition may really crystallise or unmix.", "cell": "Number 6 of 6. One cell's values scatter about the glass's.", "atoms_in_the_cell": {"In": 2, "O": 65, "Sn": 26, "Zn": 2, "Zr": 4}, "structure": {"method": "A learned potential's quench, last relaxed in r²SCAN+rVV10 by our DFT code.", "cubic_cell_side_angstrom": 10.742, "positions_angstrom": {"In": [[9.01, 3.41, 6.53], [9.36, 7.07, 5.15]], "O": [[2.14, 0.27, 6.17], [6.51, 9.08, 10.72], [7.16, 7.41, 8.44], [9.62, 7.39, 7.24], [10.17, 4.87, 7.91], [7.6, 3.1, 10.48], [9.91, 7.03, 3.09], [5.1, 1.17, 6.0], [7.33, 2.4, 5.54], [0.11, 5.63, 1.11], [7.35, 4.29, 7.96], [0.63, 6.92, 9.32], [10.14, 2.11, 1.26], [4.05, 1.43, 3.39], [5.23, 4.17, 4.73], [1.97, 1.88, 8.35], [1.16, 8.83, 7.5], [0.83, 1.34, 3.42], [2.9, 7.06, 7.7], [10.11, 10.41, 8.34], [4.92, 8.54, 8.8], [0.59, 6.25, 5.42], [1.98, 4.76, 7.31], [7.6, 7.72, 1.93], [0.37, 0.17, 10.45], [2.25, 7.19, 2.44], [4.48, 3.44, 7.7], [2.28, 1.88, 1.02], [5.15, 6.82, 3.68], [1.75, 9.66, 1.91], [8.3, 5.33, 5.78], [1.33, 4.2, 3.21], [6.13, 2.44, 2.31], [8.91, 5.74, 10.16], [3.84, 4.46, 1.96], [10.06, 9.13, 4.94], [8.21, 0.58, 0.25], [9.67, 8.46, 0.14], [2.08, 4.74, 10.46], [4.39, 8.78, 6.09], [8.7, 1.85, 7.89], [7.26, 7.68, 5.03], [1.84, 8.77, 4.63], [4.34, 9.08, 2.99], [7.31, 10.21, 5.61], [7.32, 10.19, 2.82], [9.79, 0.9, 5.63], [4.98, 5.46, 9.14], [9.0, 4.1, 2.26], [6.11, 1.59, 8.75], [6.65, 5.71, 0.44], [9.97, 9.98, 2.46], [3.21, 5.88, 5.24], [4.51, 0.07, 0.55], [2.39, 9.02, 9.96], [6.87, 10.03, 8.02], [7.08, 5.37, 2.98], [10.58, 3.53, 5.18], [4.45, 7.2, 0.77], [2.79, 2.82, 5.45], [5.6, 6.39, 6.55], [3.97, 0.09, 8.29], [4.37, 2.85, 10.44], [8.67, 1.76, 3.36], [0.15, 3.03, 9.76]], "Sn": [[2.01, 5.34, 1.71], [8.02, 2.36, 1.52], [5.98, 3.59, 9.26], [0.24, 10.33, 6.46], [0.04, 5.05, 9.93], [0.89, 6.61, 7.36], [3.98, 5.4, 7.28], [3.51, 7.77, 4.46], [0.57, 8.45, 3.15], [5.61, 2.32, 4.41], [3.46, 1.73, 7.07], [8.45, 5.96, 8.14], [1.68, 4.49, 5.26], [8.23, 9.45, 1.1], [4.3, 1.94, 1.49], [0.68, 0.59, 1.6], [2.28, 2.82, 9.97], [0.35, 9.01, 9.59], [7.04, 0.99, 6.97], [10.37, 2.99, 3.26], [3.17, 9.02, 7.93], [5.6, 10.5, 9.53], [8.75, 10.64, 4.2], [5.36, 5.73, 1.98], [6.5, 5.67, 4.9], [5.84, 7.15, 9.96]], "Zn": [[6.32, 8.56, 3.28], [2.42, 1.15, 4.43]], "Zr": [[6.33, 8.48, 6.73], [8.71, 6.04, 1.54], [3.52, 9.01, 1.17], [9.62, 1.4, 9.62]]}}, "density": {"method": "The volume that VASP's r²SCAN+rVV10 gave after the learned potential's quench.", "known_error": "It was 4% from the measured density (root mean square) in 45 oxide glasses and dense films.", "g_per_cm3": 6.5}, "thermal_conductivity": {"method": "Calculated by the harmonic theory of Allen and Feldman, in r²SCAN+rVV10 without spin, by our plane-wave PAW DFT code. That relaxed the cell's atoms again at its volume, to 0.003 eV/Å, and found its force constants by perturbation theory, at 500 eV and Γ. They were interpolated to 4×4×4 wavevectors, with the long-ranged forces of the Born charges. A mode's diffusivity sums its couplings to the others by the heat flux, and we gave that sum's delta function a Gaussian's standard deviation of 1.1 meV, which is four spacings of the lower half of the modes. The modes have Bose–Einstein statistics, and the structure is frozen at every temperature. Anharmonicity, the long free paths of sound waves, any electrons' heat and a film's interfaces are left out.", "known_error": "It usually reads low, and it failed its check on films. For about 55 bulk oxide glasses at room temperature, it gave a median 0.8 of the measured value, and 0.65 to 1.1 for eight in ten. About a quarter of those were measured as diffusivities, which we multiplied by our own heat capacities. For 19 oxide and nitride films the median was 0.8 too, but that range was 0.5 to 1.6, and it predicted the changes between one laboratory's films no better than assuming none. In–Zn and In–Ga–Zn oxides read 0.45 to 0.75, and no oxide of Hf or Zr could be checked. Other temperatures are nearly unchecked, and the cold values can be much lower still, as Si₃N₄'s was at 100 K.", "at_300_k_w_per_m_k": 0.881, "along_x_y_and_z_at_300_k_w_per_m_k": [0.891, 0.865, 0.888], "by_temperature_w_per_m_k": {"100 K": 0.463, "150 K": 0.627, "200 K": 0.742, "250 K": 0.824, "300 K": 0.881, "400 K": 0.953, "500 K": 0.992, "600 K": 1.02}}, "dielectric_response": {"method": "Perturbation theory in r²SCAN+rVV10 by our DFT code, on a shifted 2×2×2 mesh, with the ions' part from the harmonic modes at Γ. One soft mode can dominate that part in a cell.", "known_error": "These weren't themselves checked against measurements. In 356 oxide cells both constants were a median 2% above those of a method in VASP, whose static constant erred by about 25% against measured oxides. That one was 1.6 to 1.8 times too high for five of nine films with much La or Zr, and only 0.4 to 0.6 of the four highest measured constants, those of Nb₂O₅, SrTa₂O₆, LaLuO₃ and a bismuth borate.", "electronic_dielectric_constant": 4.36, "static_dielectric_constant": 15.4, "mean_born_charges_e": {"In": 3.5, "O": -2.15, "Sn": 4.13, "Zn": 2.27, "Zr": 5.11}}, "notes_on_the_results": {"remarks": ["1 of the 6 melts showed Bragg peaks at first, and ended amorphous only when cooled again, faster."]}, "run_times": ["r²SCAN+rVV10 relaxation, perturbation theory with a field and Allen–Feldman sums in our DFT code (99 atoms): 616 s on 16 vCPUs (AMD EPYC)."]}